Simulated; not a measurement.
{"formula": "Sc9Al3N2", "space_group": "P-3m1", "property": "magnetic moments under pressure", "method": {"name": "r²SCAN, from cells of slightly less and more volume with the shape and atoms relaxed, at 0 K", "program": "dft", "known_error": "In our tests of r²SCAN on three strongly magnetic metals, the net moment's fall with pressure was within 12% of the measured one in two of them, but three times too small in YFe₂, and in 29 crystals whose d ln m/d ln V was 1 or more, another meta-GGA found no magnetic order in half, and typically differed by a factor of two in the rest."}, "caution": "The crystal's structure or ground state is in some doubt; see the notes after the results.", "structure": {"cell": {"a": 6.252, "c": 7.669}, "sites": [["Sc", "3e", 0.5, 0, 0], ["Sc", "6i", 0.1693, 0.8307, 0.3297], ["Al", "1a", 0, 0, 0], ["Al", "2d", "1/3", "2/3", 0.6642], ["N", "2d", "1/3", "2/3", 0.1638]], "relaxed_in": "r²SCAN", "starting_structure": "a calculated one from the Alexandria database"}, "values": {"log_moment_slope_with_log_volume": 2.9, "hydrostatic_bulk_modulus_GPa": 92.4}, "ground_state": {"method": "r²SCAN", "program": "dft", "energy_above_hull_meV_per_atom": 35, "magnetic_order": "ferromagnetic", "kind_of_order_is_decided_in_this_method": false}, "notes_on_the_results": {"notes": ["With 2% less and more volume (steps of 0.02 in ln V), and the shape and atoms relaxed, in the same magnetic order, the pressure changes by +1.92 and −1.78 GPa, which is a bulk modulus of 92.4 GPa. Each 1% of volume changes a by 0.33% and c by 0.33%.", "The integral of the spin density's size, which is 0.14 μB per atom, changes by −5.00% when squeezed and by +6.60% when stretched, so d ln m/d ln V is 2.90. The net moment changes by −0.090 and +0.119 μB per formula unit.", "The remaining notes are on the crystal's structure and ground state.", "The magnetic order is undecided, since the lowest states are too close to rank with confidence. DFT often gives a metal weak moments that the real one lacks, so this one's may not be real."]}, "run_times": {"this_property": ["r²SCAN relaxation in a fixed cell, 5 runs (14 atoms, 448 k-points, spin-polarised): from 23 s (2 steps) to 47 s (4 steps) on 16 vCPUs (AMD EPYC), summing to 3.1 min."]}}